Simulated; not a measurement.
{"formula": "Al5O7(OH)", "space_group": "P6_3mc", "property": "orbital make-up of the electronic states", "method": {"name": "r²SCAN, with Löwdin's projections of the states", "program": "our DFT code", "known_error": "In our tests on 61 crystals, our DFT code and VASP agreed within 0.05 eV on a centre and 1 point on a share nine times in ten, but another choice of orbitals often changes a share by 10 to 60% of itself, and typically moves a centre by 0.1 eV, or by 0.3 for an early metal's d and 0.7 for a metal's p."}, "notes": ["Our DFT code projects the states on free atoms' orbitals, made orthogonal by Löwdin's method, and our own script averages over energy, so counts and shares are approximate.", "A shell's centre is the mean energy of the middle 80% of its filled states, over all its element's atoms, and its marks are the means around their 10% and 90% points. Its count includes its share of the bonds, so a formally empty shell has one too.", "What a shell has below the lowest energy that is counted, as in the 2s bands of N, O and F, is left out, so its count can be short.", "Energies are from the valence-band top, and states are counted down to −12 eV. A shell may have gaps between its marks, so its centre is a mean and needn't be a level. Weight in a distant band can pull a mark far out, and the centre too.", "The shares of the highest filled and the lowest empty state are means over any states that are degenerate with them. Those within 0.3 eV can differ, since a flatter band nearby can outweigh that state.", "The remaining notes are on the crystal's structure and ground state.", "The gap in r²SCAN is typically 20 to 30% too narrow, by our tests."], "caution": "Some of these results are doubtful; see the notes after them.", "structure": {"cell": {"a": 5.577, "c": 8.763}, "sites": [["Al", "2b", "1/3", "2/3", 0], ["Al", "2b", "1/3", "2/3", 0.3893], ["Al", "6c", 0.1657, 0.8343, 0.6823], ["O", "2a", 0, 0, 0.0632], ["O", "2b", "1/3", "2/3", 0.7932], ["O", "6c", 0.1659, 0.8341, 0.2852], ["O", "6c", 0.4856, 0.5144, 0.5469], ["H", "2a", 0, 0, 0.4516]], "relaxed_in": "r²SCAN", "starting_structure": "a calculated one from the Materials Project"}, "values": {"filled_shells": {"Al 3p": {"electrons_per_atom": 0.7, "centre_eV": -4.21, "lower_mark_eV": -6.5, "upper_mark_eV": -2.1}, "O 2p": {"electrons_per_atom": 5.2, "centre_eV": -3.2, "lower_mark_eV": -6.3, "upper_mark_eV": -0.8}, "H 1s": {"electrons_per_atom": 0.3, "centre_eV": -7.68, "lower_mark_eV": -8.3, "upper_mark_eV": -3.6}}, "shares_within_0.3_eV_of_the_valence_band_top_percent": {"O 2p": 98, "the rest": 2}, "shares_within_0.3_eV_of_the_conduction_band_bottom_percent": {"Al 3p": 5, "H 1s": 5, "O 2p": 3, "the rest": 87}, "shares_of_the_highest_filled_state_percent": {"O 2p": 99, "the rest": 1}, "shares_of_the_lowest_empty_state_percent": {"H 1s": 5, "O 2p": 1, "Al 3p": 1, "the rest": 93}}, "ground_state": {"method": "r²SCAN", "program": "our DFT code", "energy_above_hull_meV_per_atom": 6, "magnetic_order": "none"}, "notes_on_the_results": {"notes": ["The rest of the states lies in shells that aren't named, such as most elements' outer s, or in no orbital, as between the atoms. At the conduction-band bottom it is so large that the named shells are a poor description.", "The remaining notes are on the crystal's structure and ground state.", "Learned potentials relaxed some other structures of this formula and put them higher, and DFT didn't calculate them, so one may still be lower."]}, "run_times": {"this_property": ["Our DFT code, r²SCAN single point with density of states (28 atoms, 75 k-points, 1,008-point k-mesh for the density of states): 26 s on 16 vCPUs (Intel Xeon)."]}}